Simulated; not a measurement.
{"formula": "BaNi2P4", "space_group": "I4/mmm", "property": "core-level binding energy in X-ray photoemission", "of": {"line": "Ba 3d5/2"}, "method": {"name": "HSE06 without the valence electrons' spin–orbit coupling, with a core electron lifted to the Fermi level on one atom in a supercell of 28 atoms, and the valence electrons relaxed (ΔSCF)", "program": "dft", "known_error": "In our tests without moments, this calculation in HSE06 put 15 measured lines of elements past Ti too low by 0.4 to 2.8 eV, and in our runs it put the 3d lines of Ba and Cs about 5 eV below estimates that add r²SCAN's shift to the metal's measured line, so only differences between one element's crystals should be set against measurements."}, "notes": ["The energies are the calculation's own, with no measured line to set their scale. In the supercell, the DFT code's search for a lower state of the electrons was off. Satellites, vibrations and surfaces are left out."], "structure": {"cell": {"a": 6.538, "c": 5.744}, "sites": [["Ba", "2a", 0, 0, 0], ["Ni", "4d", 0, 0.5, 0.25], ["P", "8j", 0.257, 0.5, 0]], "relaxed_in": "r²SCAN", "starting_structure": "a calculated one from the Materials Project"}, "values": {"binding_energy_from_the_fermi_level_eV": 775.43, "counted_from": "the Fermi level"}, "ground_state": {"method": "r²SCAN", "program": "dft", "energy_above_hull_meV_per_atom": 0, "magnetic_order": "none"}, "notes_on_the_results": {"notes": ["The same calculation in plain r²SCAN gives 778.38 eV. Part of that difference is the core's own, and alike in all of the element's crystals."]}, "run_times": {"this_property": ["HSE06 single point (7 atoms, 300 k-points): 12 min on 16 vCPUs (AMD EPYC).", "HSE06 ΔSCF core-level binding energy from a ground state and a spin-polarised core-hole run (28 atoms, 75 k-points): 21 min on 16 vCPUs (AMD EPYC).", "r²SCAN single point (7 atoms, 300 k-points): 9 s on 4 vCPUs (Intel Xeon).", "r²SCAN ΔSCF core-level binding energy from a ground state and a spin-polarised core-hole run (28 atoms, 75 k-points): 27 s on 16 vCPUs (AMD EPYC).", "Together these used 8.8 vCPU-hours."]}}